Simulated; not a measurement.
{"formula": "K2HgSe", "space_group": "Fm-3m", "property": "refractive index and optical absorption", "method": {"name": "r²SCAN+rVV10 by independent particles, moved to HSE06's gap, without excitons, local fields, phonons or spin–orbit coupling", "program": "dft", "known_error": "In our tests on 54 crystals with direct gaps over 1.2 eV, it missed the refractive index measured below the gap by 3% on average, while Abbe numbers were about a quarter too high, and absorption near the edge was often only half the measured."}, "notes": ["If p, d or f levels of Hg form a band edge, spin–orbit coupling mixes them, which can brighten a weak or forbidden transition, though not one that parity forbids.", "The onsets share the error of HSE06's gap. In our tests on 150 semiconductors to which it gave 1 to 4 eV, HSE06 missed the measured gap by 0.3 eV on average, and was up to about 1 eV too narrow in ionic ones.", "The remaining notes are on the crystal's structure and ground state.", "The gap in r²SCAN+rVV10 is typically 20 to 30% too narrow, by our tests.", "With spin–orbit coupling a gap in r²SCAN+rVV10 is usually too narrow, so it needn't be nearer the real one than the gap without."], "caution": "Some of these results are doubtful; see the notes after them.", "structure": {"cell": {"a": 7.853}, "sites": [["K", "8c", 0.25, 0.25, 0.25], ["Hg", "4a", 0, 0, 0], ["Se", "4b", 0.5, 0.5, 0.5]], "relaxed_in": "r²SCAN+rVV10", "starting_structure": "a calculated one from the Alexandria database"}, "values": {"refractive_index_at_long_wavelengths": 2.43, "electronic_permittivity": 5.91, "refractive_index_at_589_nm": 2.8, "abbe_number": null, "onset_of_direct_absorption_at_1_per_μm_eV": 2.6, "onset_above_band_gap_eV": 0.11, "onset_of_direct_absorption_at_10_per_μm_eV": 2.89, "direct_absorption_at_589_nm_per_μm": 0, "efficiency_of_an_ideal_solar_cell_0.5_μm_thick_by_direct_absorption_percent": 10.7}, "ground_state": {"method": "r²SCAN+rVV10", "program": "dft", "energy_above_hull_meV_per_atom": 42, "magnetic_order": "none"}, "notes_on_the_results": {"notes": ["Every transition is moved up by 0.27 eV, which makes the least direct gap 2.49 eV, as in HSE06. That is also its band gap.", "The transition across r²SCAN+rVV10's least direct gap, at L, is weak: its Kane energy 2|p|²/m is 0.41 eV, as a mean over polarisations. The first transition at that point whose mean Kane energy is 1 eV or more lies 0.59 eV higher.", "Up to 9 eV, the mean ε₂, smoothed by 0.1 eV, has peaks of 16 at 3.5 eV and 4.8 at 7.5 eV.", "The index rises by 0.4964 from 656 to 486 nm, for an Abbe number of 3.6, which doesn't count, since the crystal absorbs at or near those wavelengths.", "Sunlight (AM1.5G) offers 6.4 mA/cm² above the band gap of 2.49 eV, of which a film 500 nm thick on a mirror, with no reflection at its front, absorbs 5.3. With only the radiative loss of a perfect absorber with that gap, a film's efficiency would be 10.7%.", "Spin–orbit coupling, which is left out, narrows the least direct gap by 0.24 eV, and may move the onsets by as much."]}, "run_times": {"this_property": ["HSE06 single point with band energies (4 atoms, 4×4×4 k-mesh, bands at 1 k-point): 9 s on 16 vCPUs (Intel Xeon).", "r²SCAN+rVV10 single point with independent-particle optics (4 atoms, 5×5×5 k-mesh, 49 bands, k·p interpolation between the k-points): 17 s on 4 vCPUs (Intel Xeon).", "r²SCAN+rVV10 single point with independent-particle optics (4 atoms, 5×5×5 k-mesh, 1 k-point for the optics, 9 empty bands): 10 s on 4 vCPUs (Intel Xeon).", "Together these used 4.2 vCPU-minutes."]}}